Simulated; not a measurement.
{"formula": "Ba3Cu2In9", "space_group": "Immm", "property": "relaxed structure and formation energy", "method": {"name": "r²SCAN", "program": "dft", "known_error": "On alloys and other crystals with few anions or none in our tests, it missed measured formation enthalpies by 0.05 eV per atom and volumes by 1.5% on average. Its competing phases and elements may have used any of our builds. Put on one zero, their energies agreed within 0.13 meV per atom in nine of ten, but about one magnetic run in fifty ended in another state."}, "notes": ["The hull is built from a list of measured and predicted phases of these elements, in the same method. Most of those were relaxed by a learned potential and then loosely by DFT, which in a few left the potential's cell as it was.", "In our tests the cohesive energies of 22 transition metals missed by 0.4 eV per atom on average, and a compound carries its elements' errors in proportion.", "The states at the Fermi level are averaged over about 0.1 eV.", "A label such as Ba1 counts that element's sites, in the structure's order.", "The formation energy is relative to bcc Ba, fcc Cu and tetragonal In.", "Our list of phases has no other structure of this formula, so none was compared."], "structure": {"cell": {"a": 4.935, "b": 11.103, "c": 14.036}, "sites": [["Ba", "2a", 0, 0, 0], ["Ba", "4i", 0, 0, 0.3103], ["Cu", "4h", 0, 0.2213, 0.5], ["In", "2d", 0.5, 0, 0.5], ["In", "8l", 0, 0.2817, 0.1302], ["In", "8l", 0, 0.3618, 0.3425]], "relaxed_in": "r²SCAN", "before_relaxation": {"source": "a guess, made by putting other elements into a known structure and scaling its cell", "space_group": "Immm", "cell": {"a": 5.002, "b": 10.904, "c": 14.49}, "sites": [["Ba", "2a", 0, 0, 0], ["Ba", "4i", 0, 0, 0.3056], ["Cu", "4h", 0, 0.1961, 0.5], ["In", "2d", 0.5, 0, 0.5], ["In", "8l", 0, 0.2808, 0.14], ["In", "8l", 0, 0.3638, 0.3429]]}}, "values": {"formation_energy_eV_per_atom": -0.378, "energy_above_hull_meV_per_atom": 107, "cohesive_energy_eV_per_atom": 2.91, "band_gap_eV": 0.0, "states_at_fermi_level_per_eV_per_atom": 0.39, "unenhanced_sommerfeld_coefficient_mJ_per_K2_per_mol_of_atoms": 0.92, "density_g_per_cm3": 6.79, "volume_Å3_per_atom": 27.46, "magnetic_order": "none", "dimensions_of_bonding": 3, "is_polar": false, "nearest_neighbours_Å": {"Cu–In": 2.71, "In–In": 2.96, "Ba–In": 3.56}, "neighbours": {"Ba1": "12 In (4 at 3.62 and 8 at 3.65 Å), 4 Cu at 3.96 Å and 2 Ba at 4.36 Å", "Ba2": "14 In at 3.56 to 4.04 Å, 2 Cu at 3.62 Å and 1 Ba at 4.36 Å", "Cu": "8 In (2 at 2.71, 4 at 3.07 and 2 at 3.48 Å, the nearest two 110° apart) and 4 Ba (2 at 3.62 and 2 at 3.96 Å)", "In1": "4 In at 3.04 Å, 4 Cu at 3.48 Å and 4 Ba at 3.63 Å [distorted cuboctahedron]", "In2": "4 In (2 at 2.96, 1 at 3.04 and 1 at 3.11 Å), 2 Cu at 3.07 Å and 4 Ba (2 at 3.56, 1 at 3.62 and 1 at 4.02 Å) [1 more In at 3.66 Å]", "In3": "1 Cu at 2.71 Å, 4 In (2 at 2.96, 1 at 3.07 and 1 at 3.11 Å) and 5 Ba (2 at 3.61, 2 at 3.65 and 1 at 4.04 Å)"}, "lowest_mixture_of_other_formulas": [{"formula": "BaIn4", "space_group": "I4/mmm", "share_of_atoms": 0.536, "formation_energy_eV_per_atom": -0.513, "structure_is_from": "the Materials Project"}, {"formula": "BaIn2", "space_group": "Imma", "share_of_atoms": 0.321, "formation_energy_eV_per_atom": -0.655, "structure_is_from": "the Materials Project"}, {"formula": "Cu", "share_of_atoms": 0.143}], "energy_above_that_mixture_meV_per_atom": 107}, "notes_on_the_results": {"notes": ["DFT reaches this structure both by itself and after a learned potential has taken the relaxation's first steps. No distortion of lower symmetry was looked for, except any that an order of spins or orbitals brings, so the crystal may be unstable against one.", "No moments survive from a start with parallel spins."]}, "run_times": {"relaxation_and_ground_state": ["The learned potential PET-MAD, first guess at the structure, which DFT may not use (14 atoms): 14 s on 4 vCPUs (AMD EPYC).", "r²SCAN single point, 3 runs (14 atoms): from 15 s (96 k-points, light settings) to 23 s (45 k-points, spin-polarised) on 4 vCPUs (AMD EPYC), summing to 59 s.", "r²SCAN single point, 2 runs (14 atoms): 11 s (96 k-points, spin-polarised, light settings) and 14 s (288 k-points) on 16 vCPUs (AMD EPYC).", "r²SCAN relaxation, 2 runs (14 atoms, 7 steps): 16 s (40 k-points) and 23 s (135 k-points) on 16 vCPUs (AMD EPYC).", "r²SCAN single point with band energies (14 atoms, 135 k-points, bands at 114 k-points): 25 s on 16 vCPUs (AMD EPYC).", "Together these used 29 vCPU-minutes."]}}